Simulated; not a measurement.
{"formula": "CuTc2O8", "space_group": "P-1", "property": "band gap and magnetic moments under pressure", "method": {"name": "r²SCAN+rVV10, from cells of slightly less and more volume with the shape and atoms relaxed, at 0 K", "program": "dft", "known_error": "In our tests of r²SCAN on nine mostly stiff crystals without moments, the gap's dE/d ln V was on average 1.0 eV from the measured one and its dE/dP 7 meV per GPa, though a soft crystal's error per GPa can be many times that, and those tests say nothing of a magnet's slopes."}, "notes": ["Its molecules, chains or layers are only weakly bound to one another, so the modulus, and any slope per GPa, is rough.", "The remaining notes are on the crystal's structure and ground state.", "Without a U, the gap in r²SCAN+rVV10 of a compound with moments on an open d shell can be several times too narrow.", "r²SCAN+rVV10 can choose the wrong magnetic order, or give one to a crystal that really has none."], "caution": "Some of these results are doubtful; see the notes after them.", "structure": {"cell": {"a": 5.477, "b": 5.625, "c": 5.697, "alpha": 92.9, "beta": 90.32, "gamma": 117.38}, "sites": [["Cu", "1a", 0, 0, 0], ["Tc", "2i", 0.3426, 0.7032, 0.7143], ["O", "2i", 0.16, 0.8858, 0.7496], ["O", "2i", 0.2088, 0.4306, 0.8786], ["O", "2i", 0.317, 0.086, 0.2005], ["O", "2i", 0.322, 0.6096, 0.4253]], "relaxed_in": "r²SCAN+rVV10", "starting_structure": "a guess, made by putting other elements into another crystal's structure, and relaxing or resizing it with learned potentials"}, "values": {"gap_slope_with_pressure_meV_per_GPa": -41.6, "gap_slope_with_log_volume_eV": 0.78, "least_direct_gap_slope_with_log_volume_eV": 0.93, "log_moment_slope_with_log_volume": -0.01, "hydrostatic_bulk_modulus_GPa": 18.8}, "ground_state": {"method": "r²SCAN+rVV10", "program": "dft", "energy_above_hull_meV_per_atom": 0, "band_gap_eV": 1.29, "magnetic_order": "antiferromagnetic"}, "notes_on_the_results": {"notes": ["With 2% less and more volume (steps of 0.02 in ln V), and the shape and atoms relaxed, in the same magnetic order, the pressure changes by +0.41 and −0.35 GPa, which is a bulk modulus of 18.8 GPa. Each 1% of volume changes a by 0.11%, b by 0.20% and c by 0.82%, and the angles too.", "The r²SCAN+rVV10 gap changes by −18 meV when squeezed and by +13 meV when stretched, so dE/d ln V is 0.78 eV and dE/dP is −41.6 meV per GPa.", "The least direct gap changes by −22 meV when squeezed and by +16 meV when stretched, so its dE/d ln V is 0.93 eV and its dE/dP is −49.6 meV per GPa.", "The integral of the spin density's size, which is 0.09 μB per atom, changes by −0.01% when squeezed and by −0.05% when stretched, so d ln m/d ln V is −0.01.", "A slope of under 1 eV in the volume is within the method's error, so even its sign is unsure."]}, "run_times": {"this_property": ["r²SCAN+rVV10 relaxation in a fixed cell, 11 runs (22 atoms, 140 k-points, spin-polarised): from 98 s (3 steps) to 3.7 min (6 steps) on 16 vCPUs (Intel Xeon), summing to 28 min.", "r²SCAN+rVV10 single point with band energies, 3 runs (22 atoms, 140 k-points, spin-polarised): from 21 s (bands at 76 k-points) to 71 s (bands at 95 k-points) on 16 vCPUs, summing to 2.4 min.", "Together these used 8.2 vCPU-hours."]}}